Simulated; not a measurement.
{"formula": "NaClO3", "space_group": "P2_13", "property": "the elastic constants, and the bulk, shear and Young's moduli", "method": {"name": "small strains, starting from the crystal as relaxed in PBEsol", "program": "our DFT code", "run_in": "PBEsol", "as_run": ["Our DFT code strained the relaxed crystal, in PBEsol."], "in_general": "The cell is strained slightly along each independent direction, its atoms are relaxed, and the elastic constants are read from the stresses, in the ground state's own method and magnetic order. The moduli are Hill's means for a dense polycrystal at 0 K. They say how a perfect crystal gives at first, and nothing of when it yields or breaks. Our DFT code, VASP or ABINIT gives the forces and stresses, and our own scripts fit the constants to them. Outside our DFT code they also relax the atoms, and they correct VASP's stress for its cutoff."}, "notes": ["Our DFT code strained the relaxed crystal, in PBEsol."], "structure": {"cell": {"a": 6.577}, "sites": [["Na", "4a", 0.0691, 0.0691, 0.0691], ["Cl", "4a", 0.4157, 0.4157, 0.4157], ["O", "12b", 0.0021, 0.1992, 0.4067]], "relaxed_in": "PBEsol", "starting_structure": "a measured one from the Crystallography Open Database"}, "values": {"bulk_modulus_in_GPa": 26, "shear_modulus_in_GPa": 14, "Young's_modulus_in_GPa": 35}, "notes_on_the_results": {"notes": ["Elastic constants in GPa (atoms relaxed under strains of about 1%): C₁₁ = 49.8, C₁₂ = 14.2, C₄₄ = 11.8.", "A polycrystal, by Hill's mean: bulk modulus 26.1 GPa, shear modulus 13.9 GPa, Young's modulus 35.5 GPa, Poisson's ratio 0.27."]}, "run_times": {"this_calculation": ["Our DFT code, PBEsol relaxation in a fixed cell for the elastic constants, 2 runs (20 atoms, 5×5×5 k-mesh): 39 s (7 steps) and 50 s (9 steps) on 16 vCPUs (AMD EPYC).", "Our DFT code, PBEsol relaxation in a fixed cell for the elastic constants (20 atoms, 5×5×5 k-mesh, 1 step): 5 s on 4 vCPUs (AMD EPYC).", "Together these used 24 vCPU-minutes."]}}